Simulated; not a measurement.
{"formula": "Nb4W3Mn", "space_group": "P4/mmm", "property": "orbital make-up of the electronic states", "method": {"name": "r²SCAN, with Löwdin's projections of the states", "program": "our DFT code", "known_error": "In our tests on 61 crystals, our DFT code and VASP agreed within 0.05 eV on a centre and 1 point on a share nine times in ten, but another choice of orbitals often changes a share by 10 to 60% of itself, and typically moves a centre by 0.1 eV, or by 0.3 for an early metal's d and 0.7 for a metal's p."}, "notes": ["Our DFT code projects the states on free atoms' orbitals, made orthogonal by Löwdin's method, and our own script averages over energy, so counts and shares are approximate.", "A shell's centre is the mean energy of the middle 80% of its filled states, over all its element's atoms, and its marks are the means around their 10% and 90% points. Its count includes its share of the bonds, so a formally empty shell has one too.", "Energies are from the Fermi level, and states are counted down to −12 eV, or −17 for Nb 4d and W 5d. A shell may have gaps between its marks, so its centre is a mean and needn't be a level. Weight in a distant band can pull a mark far out, and the centre too.", "Densities of states are of both spins, and are converged to about 5%, except beside narrow peaks and in dips. Those at the Fermi level are averaged over about 0.1 eV, so beside a steep edge they take in its tail.", "The rest of the states lies in shells that aren't named, such as most elements' outer s, or in no orbital, as between the atoms. Most metals' empty p shells aren't projected on, so their neighbours' counts and shares take in part of that weight.", "These states are calculated without spin–orbit coupling, which would split W 5d.", "The remaining notes are on the crystal's structure and ground state.", "r²SCAN can give a metal moments that are too large, or that the real one lacks, and can choose the wrong order."], "structure": {"cell": {"a": 3.216, "c": 12.751}, "sites": [["Nb", "2g", 0, 0, 0.127], ["Nb", "2g", 0, 0, 0.3783], ["W", "1c", 0.5, 0.5, 0], ["W", "2h", 0.5, 0.5, 0.2543], ["Mn", "1d", 0.5, 0.5, 0.5]], "relaxed_in": "r²SCAN", "starting_structure": "a calculated one from the Alexandria database"}, "values": {"filled_shells": {"Nb 4d": {"electrons_per_atom": 4.3, "centre_eV": -2.19, "lower_mark_eV": -4.2, "upper_mark_eV": -0.5}, "W 5d": {"electrons_per_atom": 4.9, "centre_eV": -2.07, "lower_mark_eV": -4.0, "upper_mark_eV": -0.5}, "Mn 3d": {"electrons_per_atom": 5.7, "centre_eV": -2.06, "lower_mark_eV": -3.5, "upper_mark_eV": -0.5}}, "states_at_the_fermi_level_per_eV_per_atom": 0.65, "mean_states_per_eV_per_atom_in_ranges_from_the_fermi_level": {"−1.5 to 0 eV": 1.23, "−0.3 to 0 eV": 0.87, "0 to 0.3 eV": 0.51, "0 to 1.5 eV": 0.55}, "shares_at_the_fermi_level_percent": {"Nb 4d": 37, "W 5d": 30, "Mn 3d": 16, "the rest": 17}, "states_at_the_fermi_level_per_eV_per_atom_of_its_element": {"Nb 4d": 0.48, "W 5d": 0.53, "Mn 3d": 0.81}}, "ground_state": {"method": "r²SCAN", "program": "our DFT code", "energy_above_hull_meV_per_atom": 54, "magnetic_order": "antiferromagnetic"}, "notes_on_the_results": {"notes": ["Within 1.5 eV of the Fermi level the density of states, per eV and atom and averaged over about 0.1 eV, is highest (1.44) at −0.95 eV. It stays above half of that from −2.78 to −0.03 eV, which reaches beyond those 1.5 eV. Within 1.5 eV of the Fermi level it is lowest (0.42) at +1.30 eV."]}, "run_times": {"this_property": ["Our DFT code, r²SCAN single point with density of states, 4 runs (16 atoms, 1,200-point k-mesh for the density of states, spin-polarised): from 75 s (363 k-points) to 5.5 min (867 k-points) on 16 vCPUs (AMD EPYC), summing to 10 min."]}}